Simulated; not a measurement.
{"formula": "Nb3Mn8Fe", "space_group": "P3m1", "property": "relaxed structure and formation energy", "method": {"name": "r²SCAN", "program": "dft", "known_error": "On magnetic metals in our tests, it missed measured formation enthalpies by 0.08 eV per atom and volumes by 2% on average. Its competing phases and elements may have used any of our builds. Put on one zero, their energies agreed within 0.13 meV per atom in nine of ten, but about one magnetic run in fifty ended in another state."}, "notes": ["A learned potential took the relaxation's first steps, and DFT finished it. No distortion of lower symmetry was looked for, except any that an order of spins or orbitals brings, so the crystal may be unstable against one.", "In our tests the cohesive energies of 22 transition metals missed by 0.4 eV per atom on average, and a compound carries its elements' errors in proportion.", "The states at the Fermi level are averaged over about 0.1 eV.", "A label such as Nb1 counts that element's sites, in the structure's order.", "The formation energy is relative to bcc Nb, antiferromagnetic δ-Mn (lower in r²SCAN than its usual form) and ferromagnetic bcc Fe.", "Our list of phases has no other structure of this formula, so none was compared.", "r²SCAN puts the magnetic metals Cr, Fe and Co too low in energy beside many of their compounds, so one that has been made can seem unstable, most of all where that element is among its competing phases. In our tests, the formation energies of CoSb, Co₂P, Zr₂Co, HfCo₂, FeGe, FeSi and Cr₃Si lay about 0.1 to 0.2 eV per atom above measured ones, but those of Pt's alloys with Cr or Fe (CrPt₃, FePt, FePt₃ and Fe₃Pt) lay about as far below.", "r²SCAN can give a metal moments that are too large, or that the real one lacks, and can choose the wrong order."], "caution": "Some of these results are doubtful; see the notes after them.", "structure": {"cell": {"a": 4.945, "c": 7.959}, "sites": [["Nb", "1a", 0, 0, 0], ["Nb", "1a", 0, 0, 0.3751], ["Nb", "1b", "1/3", "2/3", 0.5177], ["Mn", "1c", "2/3", "1/3", 0.4291], ["Mn", "1c", "2/3", "1/3", 0.9355], ["Mn", "3d", 0.4937, 0.5063, 0.183], ["Mn", "3d", 0.8372, 0.1628, 0.6892], ["Fe", "1b", "1/3", "2/3", 0.8727]], "relaxed_in": "r²SCAN", "before_relaxation": {"source": "a calculated one from the Alexandria database", "space_group": "P3m1", "cell": {"a": 4.756, "c": 7.825}, "sites": [["Nb", "1a", 0, 0, 0], ["Nb", "1a", 0, 0, 0.3798], ["Nb", "1b", "1/3", "2/3", 0.5226], ["Mn", "1c", "2/3", "1/3", 0.4412], ["Mn", "1c", "2/3", "1/3", 0.9446], ["Mn", "3d", 0.4929, 0.5071, 0.1919], ["Mn", "3d", 0.8375, 0.1625, 0.6975], ["Fe", "1b", "1/3", "2/3", 0.8831]]}}, "values": {"formation_energy_eV_per_atom": 0.029, "energy_above_hull_meV_per_atom": 78, "cohesive_energy_eV_per_atom": 4.12, "band_gap_eV": 0.0, "states_at_fermi_level_per_eV_per_atom": 0.65, "unenhanced_sommerfeld_coefficient_mJ_per_K2_per_mol_of_atoms": 1.53, "density_g_per_cm3": 7.63, "volume_Å3_per_atom": 14.04, "magnetic_order": "antiferromagnetic", "kind_of_order_is_decided_in_this_method": true, "net_moment_μB_per_formula_unit": 0.0, "dimensions_of_bonding": 3, "is_polar": true, "nearest_neighbours_Å": {"Mn–Mn": 2.38, "Nb–Mn": 2.82, "Nb–Fe": 2.83}, "neighbours": {"Nb1": "12 Mn (3 at 2.84, 6 at 2.87 and 3 at 2.90 Å), 1 Nb at 2.99 Å and 3 Fe at 3.03 Å", "Nb2": "12 Mn (3 at 2.86, 3 at 2.89 and 6 at 2.91 Å) and 4 Nb (1 at 2.99 and 3 at 3.07 Å)", "Nb3": "12 Mn (6 at 2.82, 3 at 2.94 and 3 at 3.00 Å), 1 Fe at 2.83 Å and 3 Nb at 3.07 Å", "Mn1": "6 Mn (3 at 2.46 and 3 at 2.53 Å) and 6 Nb (3 at 2.89 and 3 at 2.94 Å) [icosahedron]", "Mn2": "6 Mn (3 at 2.44 and 3 at 2.46 Å), 3 Fe at 2.90 Å and 3 Nb at 2.90 Å [icosahedron]", "Mn3": "6 Mn (2 at 2.38, 2 at 2.46 and 2 at 2.57 Å), 1 Fe at 2.83 Å and 5 Nb (2 at 2.87, 2 at 2.91 and 1 at 3.00 Å) [icosahedron]", "Mn4": "6 Mn (2 at 2.42, 1 at 2.44 and 3 at 2.53 Å), 4 Nb (2 at 2.82, 1 at 2.84 and 1 at 2.86 Å) and 2 Fe at 2.87 Å [icosahedron]", "Fe": "4 Nb (1 at 2.83 and 3 at 3.03 Å) and 12 Mn (3 at 2.83, 6 at 2.87 and 3 at 2.90 Å)"}, "lowest_mixture_of_other_formulas": [{"formula": "NbMn2", "space_group": "P6_3/mmc", "share_of_atoms": 0.688, "formation_energy_eV_per_atom": -0.055, "structure_is_from": "the Materials Project"}, {"formula": "Mn", "share_of_atoms": 0.188}, {"formula": "NbMnFe4", "space_group": "F-43m", "share_of_atoms": 0.125, "formation_energy_eV_per_atom": -0.086, "structure_is_from": "Alexandria"}], "energy_above_that_mixture_meV_per_atom": 78}, "notes_on_the_results": {"notes": ["The hull is built from a list of measured and predicted phases of these elements, in the same method. Most of those were relaxed by a learned potential and then loosely by DFT, which in a few left the potential's cell as it was. Where a further search of such a phase's structure and magnetic order ended lower and lowers the hull, that result counts.", "In its magnetic order, a distortion strains the crystal by up to 1.2% and shifts atoms by up to 0.09 Å, which is averaged out in the structure that is given."]}, "run_times": {"relaxation_and_ground_state": ["The learned potential PET-OMat, first guess at the structure, which DFT may not use (12 atoms): 7 s on 4 vCPUs (AMD EPYC).", "r²SCAN single point, 3 runs (12 atoms, spin-polarised): from 53 s (75 k-points) to 90 s (240 k-points, light settings) on 4 vCPUs (AMD EPYC), summing to 3.8 min.", "r²SCAN relaxation, with its SCF unconverged (12 atoms, 288 k-points, spin-polarised, 3 steps): 4.7 min on 16 vCPUs (AMD EPYC).", "r²SCAN relaxation (12 atoms, 288 k-points, spin-polarised, 17 steps): 29 min on 16 vCPUs (AMD EPYC).", "r²SCAN relaxation, 8 runs (spin-polarised): from 16 s (12 atoms, 288 k-points, 2 steps) to 98 s (12 atoms, 288 k-points, 7 steps) on 16 vCPUs (AMD EPYC), summing to 8.6 min.", "r²SCAN single point, 19 runs (12 atoms, light settings): from 15 s (240 k-points) to 43 s (240 k-points, spin-polarised) on 4 vCPUs (AMD EPYC), summing to 10 min.", "r²SCAN single point, 60 runs (spin-polarised): from 15 s to 69 s (both of those: 12 atoms, 240 k-points, light settings) on 16 vCPUs (AMD EPYC), summing to 26 min.", "r²SCAN single point with band energies (24 atoms, 288 k-points, bands at 204 k-points, spin-polarised): 2.9 min on 16 vCPUs (AMD EPYC).", "Together these used 20 vCPU-hours."]}}